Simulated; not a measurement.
{"formula": "Tl2SeO4", "space_group": "Pnma", "property": "lattice thermal conductivity", "of": {"temperature_K": 300}, "method": {"name": "the phonons' Boltzmann equation with three-phonon, four-phonon and isotope scattering, and wave-like tunnelling between branches, on forces from r²SCAN", "program": "The DFT code, phono3py 4.13 and FourPhonon 1.3, with our own scripts for the force constants", "known_error": "In our tests near 300 K, some in PBEsol, crystals that were too anharmonic for this method or had imaginary modes came out at 0.3 to 4 times the measured value."}, "notes": ["An element's sites are numbered in the order in which the structure lists them.", "Wavevectors q are in the reciprocal axes of the conventional cell.", "The vibrations are calculated without spin–orbit coupling, which can shift them with such heavy atoms.", "The remaining notes are on the crystal's structure and ground state.", "The gap in r²SCAN is typically 20 to 30% too narrow, by our tests.", "With spin–orbit coupling a gap in r²SCAN is usually too narrow, so it needn't be nearer the real one than the gap without."], "caution": "Some of these results are doubtful; see the notes after them.", "structure": {"cell": {"a": 8.008, "b": 5.874, "c": 11.257}, "sites": [["Tl", "4c", 0.0153, 0.25, 0.2226], ["Tl", "4c", 0.3252, 0.25, 0.9186], ["Se", "4c", 0.2933, 0.25, 0.5712], ["O", "4c", 0.2537, 0.25, 0.4265], ["O", "4c", 0.4953, 0.25, 0.5982], ["O", "8d", 0.2077, 0.0176, 0.6277]], "relaxed_in": "r²SCAN", "starting_structure": "a measured one from the Crystallography Open Database"}, "values": {"conductivity_W_per_m_K": null}, "ground_state": {"method": "r²SCAN", "program": "dft", "energy_above_hull_meV_per_atom": 0, "magnetic_order": "none"}, "notes_on_the_results": {"notes": ["The conductivity isn't settled, since at 300 K the calculated widths of its phonons are on average 72.3% of their frequencies, counting none as over 100%, and we trust this perturbation theory only up to 8%. Without four-phonon scattering, whose calculated rates are unsure once they are so high, the mean width would be 27.6%. The fitted force constants give no imaginary phonon.", "The solution itself came to 0.95 W/(m K), as a mean over directions. That and the figures below may be far off, and count as no values. In our tests, crystals that were too anharmonic mostly came out at 0.4 to 0.9 times their measured conductivities, but CuI at 4 times. The force constants were fitted to the forces in 50 randomly displaced supercells, with Born charges found by perturbation theory with r²SCAN.", "By direction, the solution came to 1.04 W/(m K) along a, 0.89 along b and 0.93 along c.", "The heat capacity is 1.78 MJ/(m³ K). In displacements as large as classical thermal motion's, the cubic forces are 17% of the harmonic ones. The strongest bonds set that figure, which says little of a loosely held atom. Over all the modes, most of which carry little heat, the phonons' widths are on average 72.3% of their frequencies, and would be 27.6% without four-phonon scattering. Four-phonon collisions make 70% of the scattering of those that carry the heat.", "Half of the heat is carried by phonons below 313 cm⁻¹, and nine tenths below 395, in a spectrum that reaches 879 and whose widest gap runs from 410 to 802. Half is carried by free paths of over 0.13 nm, in modes that hold 8.0% of the heat capacity. Half is carried by phonons that are faster than 0.61 km/s, and half by those that live longer than 0.25 ps. These medians follow whichever modes still carry the heat, so more scattering can raise them.", "By frequency, in steps of 50 cm⁻¹ from zero, the shares of the heat are 25, 7, 5, 0, 0, 1, 28, 28 and 3%, with 2% above 450. By branch, counted from the lowest at each wavevector, the first 6 carry 4, 4, 1, 1, 2 and 1%, and the other 78 together 87%.", "These are the 8 modes with the largest shares of the heat on this mesh of 225 wavevectors, each with its number of equivalent wavevectors, its frequency, speed and lifetime, and their joint share: branch 2 at q = (1/5, 0, 0), ×2, 10 cm⁻¹, 1.1 km/s, 0.69 ps, 1.0%; branch 2 at q = (0, 0, 1/5), ×2, 5 cm⁻¹, 0.91 km/s, 1.1 ps, 0.8%; branch 60 at q = (1/5, 1/3, 1/5), ×8, 377 cm⁻¹, 0.93 km/s, 0.47 ps, 0.8%; branch 59 at q = (1/5, 2/9, 1/5), ×8, 374 cm⁻¹, 0.94 km/s, 0.45 ps, 0.7%; branch 1 at q = (1/5, 0, 0), ×2, 9 cm⁻¹, 1.1 km/s, 0.39 ps, 0.6%; branch 60 at q = (1/5, 2/9, 2/5), ×8, 375 cm⁻¹, 0.72 km/s, 0.55 ps, 0.5%; branch 2 at q = (0, 1/9, 0), ×2, 7 cm⁻¹, 1.1 km/s, 0.39 ps, 0.5%; branch 5 at q = (0, 1/9, 0), ×2, 19 cm⁻¹, 1.8 km/s, 0.16 ps, 0.5%. The modes nearest Γ also stand for the longer waves that the mesh misses, so their shares, and those of the lowest frequencies, depend on the mesh. The four-phonon rates are sampled at random, so the lifetime and share of a mode that is scattered mostly that way can be far off.", "It would be 6% higher without four-phonon scattering, the same with one isotope of each element, and the same by relaxation times. Tunnelling between modes gives 99% of it, or 0.94 W/(m K), which is left out of the shares of the heat above. In grains of 100 nm, whose walls scatter every phonon, it is 0.95 W/(m K), or 100% as much. That includes 0.94 W/(m K) of tunnelling, which was calculated again with the walls' scattering added to the modes' widths. Of the heat in those grains, tunnelling aside, half is carried below 313 cm⁻¹ and nine tenths below 395, and the lowest three branches carry 9%. With tunnelling, the conductivity within such a grain is 1.04 W/(m K) along a, 0.89 along b and 0.93 along c. Tunnelling isn't calculated again for the mean values without four-phonon scattering and with one isotope of each element, but is held at 0.94 W/(m K).", "By the fitted force constants, the lowest optical mode at Γ is 13 cm⁻¹, with 74% of its kinetic energy on Tl (39% on Tl2 and 34% on Tl1) and 21% on O (11% on O3); and the lowest mode of the waves that double the cell, at q = (0, 0, 1/2), is 10 cm⁻¹, with 77% of its kinetic energy on Tl (39% on Tl2 and 38% on Tl1) and 14% on O. Under 40 cm⁻¹ the fit can be off by tens of cm⁻¹, and can hide a weak instability. A mode can be low because its atoms are heavy, so these shares needn't show which atom is held most loosely.", "At 300 K its phonons are strongly damped. Heat then also shifts their frequencies, which is left out, and can change the value by a third or more.", "A separate calculation of its harmonic spectrum, by frozen waves, found no imaginary mode at its own wavevectors.", "The remaining notes are on the crystal's structure and ground state.", "The ground state's band edges weren't searched for again with spin–orbit coupling, so its gap with that may be too wide."]}, "run_times": {"this_property": ["Drawing of randomly displaced supercells: 3 s on 4 vCPUs (AMD EPYC).", "r²SCAN single point, 54 runs: from 7 s (84 atoms, 2 k-points) to 59 s (140 atoms, 6 k-points) on 16 vCPUs (AMD EPYC), summing to 20 min.", "r²SCAN DFPT permittivity and Born charges with their ground state (28 atoms, 16 k-points, further k-points of its own for the field's response): 21 s on 16 vCPUs (AMD EPYC).", "phono3py and FourPhonon, phonon Boltzmann transport with three-phonon scattering and randomly sampled four-phonon processes, after a fit of force constants to given forces (28 atoms, 225 three-phonon q-points): 5.5 min on 16 vCPUs (AMD EPYC).", "Together these used 6.9 vCPU-hours."]}}